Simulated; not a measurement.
{"reaction": "La(hfac)3 → La(hfac)2 + hfac", "what": "Loss of hfac from tris(hexafluoroacetylacetonato)lanthanum as a radical, in the gas", "ligands": {"hfac": "hexafluoroacetylacetonato"}, "about": "Each species is calculated as one uncharged molecule in vacuum, in its lowest form found, whatever its form in a real solid, liquid or vapour. Molecules are chosen to fill series, and some have never been made.", "series": ["Loss of hfac from M(hfac)3 as a radical, in the gas", "Loss of X from LaX3 as a radical, in the gas"], "method": {"program": "The DFT code, in Gaussian basis sets, with all electrons and scalar relativity (X2C).", "structures": "Shapes, conformers and spins were searched with the learned potential OrbMol-v2. The lowest few of each spin were then relaxed in PBE0-D3(BJ), which also gave the harmonic vibrations. That used x2c-TZVPPall on C and H, and the energies' basis on other atoms.", "energies": "Single points on those structures, each with a search for lower electronic states, in x2c-TZVPPall (quadruple zeta from K on) with added diffuse functions, and with no counterpoise correction. Open shells are unrestricted, and so is a singlet where that lowers it. Each species has the spin that is lowest in ωB97M-V, which is the main method. ωB97M(2) is a double hybrid. Its second-order term can fail badly for a partly filled d shell, above all in the first row.", "thermal_terms": "An ideal gas at 1 bar, of rigid rotors with PBE0-D3(BJ)'s unscaled harmonic vibrations. The entropy of modes under about 100 cm⁻¹ is damped by Grimme's formula. Only one conformer counts, so entropies and free energies of floppy molecules are rough. All the methods share these terms, and the spin–orbit shift.", "charges_and_bond_orders": "Intrinsic charges and spin populations come from the DFT code's own form of intrinsic atomic orbitals, and bond orders are Wiberg–Mayer indices in similar orbitals.", "spin_orbit_coupling": "Its shift is that of self-consistent two-component PBE0, in a triple-zeta basis with spin–orbit core potentials on heavy atoms. A light degenerate radical has its first-order lowering instead, and a free F, Cl or Br atom has its hydride's shift plus that lowering (an atom's from the DFT code's built-in PBE atom)."}, "check_against_measurements": "This reaction counts as unchecked, as the check had too few cases like it. On 30 measured transition metals' bond enthalpies (nearly all to F, Cl or methyl, and none of them to Zr or Hf), ωB97M-V is off by a mean of 18 kJ/mol (4.8%), and passes the marks that were set beforehand.", "check_of_the_search": "Of 139 random reactions that were searched again, with 2.5 times the effort and other random starts, 0 of 263 species and 2 of 32 saddles came out over 4 kJ/mol lower. The largest fall in a barrier was 41 kJ/mol (13%). The reaction enthalpies moved by a mean of 0.1 kJ/mol (0.04%). That leaves out 1 whose repeat hadn't ended.", "products_less_reactants": {"enthalpy_at_298_K_kJ_per_mol": {"ωB97M-V": 462.3, "PBE0-D3(BJ)": 439.8, "r²SCAN-D4": 431.5, "ωB97M(2)": 472.1}, "agreement": "The 4 values agree on its sign. They span 41 kJ/mol, or 9% of ωB97M-V's.", "its_parts_kJ_per_mol": {"ωB97M-V electronic energy": 477.8, "spin–orbit shift": -0.4, "PBE0-D3(BJ) zero-point energy": -13.3, "heating to 298 K": -1.7}, "PBE0-D3(BJ)_entropy_at_298_K_J_per_mol_K": 213, "ωB97M-V_Gibbs_energy_at_1_bar_kJ_per_mol": {"298 K": 399, "500 K": 352, "700 K": 304}, "D3(BJ)_dispersion's_part_of_PBE0's_value_kJ_per_mol": 15.9}, "the_broken_bond_in_PBE0-D3(BJ)": {"ligand": "hfac", "binds": "by 2 of its 2 possible donor atoms", "distances_Å": {"La–O": [2.407, 2.407]}, "sum_of_those_bonds'_orders": 0.88, "ligand's_intrinsic_charge_e": -0.49, "ligand's_Bader_charge_e": -0.79, "electronic_energy_to_part_the_unrelaxed_fragments_kJ_per_mol": 573, "their_relaxation_afterwards_kJ_per_mol": {"the rest": -87, "the ligand": -31}}, "ceilings_on_the_rate": {"method": "A rough ceiling, as no path was searched: the equilibrium constant, times the rate at which the two products would rejoin if every collision of hard spheres 5 Å across did so, and at most kT/h. A barrier to rejoining, a change of spin or the need to line up makes the real rate lower, perhaps by powers of ten. It's the forward rate alone, in the high-pressure limit, so a small molecule at a reactor's pressure can be far slower, and a surface far faster. The rates aren't checked against measurements, and an error of 10 kJ/mol changes one 8-fold at 300 °C. The methods share their entropies, whose error can be tenfold too, and isn't in the spread.", "200 °C": {"log10_of_the_rate_per_s": {"ωB97M-V": -30.0, "PBE0-D3(BJ)": -27.5, "r²SCAN-D4": -26.6, "ωB97M(2)": -31.1}, "spread_across_methods_in_powers_of_ten": 4.5, "in_ωB97M-V": {"set_by": "the products' parting", "ΔH_kJ_per_mol": 461, "log10_of_the_prefactor_of_exp(−ΔH/RT)_per_s": 20.9}}, "300 °C": {"log10_of_the_rate_per_s": {"ωB97M-V": -21.0, "PBE0-D3(BJ)": -19.0, "r²SCAN-D4": -18.2, "ωB97M(2)": -21.9}, "spread_across_methods_in_powers_of_ten": 3.7, "in_ωB97M-V": {"set_by": "the products' parting", "ΔH_kJ_per_mol": 460, "log10_of_the_prefactor_of_exp(−ΔH/RT)_per_s": 20.9}}, "400 °C": {"log10_of_the_rate_per_s": {"ωB97M-V": -14.7, "PBE0-D3(BJ)": -12.9, "r²SCAN-D4": -12.3, "ωB97M(2)": -15.4}, "spread_across_methods_in_powers_of_ten": 3.2, "in_ωB97M-V": {"set_by": "the products' parting", "ΔH_kJ_per_mol": 459, "log10_of_the_prefactor_of_exp(−ΔH/RT)_per_s": 21.0}}}, "species": [{"species": "La(hfac)3", "name": "tris(hexafluoroacetylacetonato)lanthanum", "formula": "C15H3F18LaO6", "spin": "singlet", "starts_relaxed": {"by the learned potential": 32, "by DFT, until clearly higher": 3}, "in_PBE0-D3(BJ)": {"bonds_to_the_centre": [{"ligand": "hfac", "count": 3, "binds": "by 2 of its 2 possible donor atoms", "distances_Å": {"La–O": [2.407, 2.407]}, "sum_of_those_bonds'_orders": 0.88, "ligand's_intrinsic_charge_e": -0.49}], "angles_degrees": {"O–La–O": [70, 95, 106, 155]}, "centre's_charge_e": {"intrinsic": 1.45, "Bader": 2.35}, "dipole_moment_D": 0.01, "highest_filled_level_eV": -8.27, "orbital_gap_eV": 5.01, "zero_point_energy_kJ_per_mol": 524.7, "entropy_at_298_K_J_per_mol_K": 995, "strongest_harmonic_infrared_bands_[cm⁻¹,km/mol]": [[1203, 1349], [1242, 1672], [1279, 1428], [1526, 724], [1698, 1955]], "atoms_Å": "La 0.000 0.000 0.000; F -2.160 -4.235 -1.698; C -0.982 -4.040 -2.291; F -1.072 -4.489 -3.542; F -0.069 -4.770 -1.654; C -0.605 -2.550 -2.221; O -0.511 -2.102 -1.056; C -0.411 -1.850 -3.408; C -0.072 -0.500 -3.398; C 0.136 0.224 -4.740; F -0.714 1.244 -4.839; F -0.052 -0.575 -5.789; F 1.377 0.705 -4.804; O 0.096 0.229 -2.394; H -0.526 -2.361 -4.349; F -3.371 -0.661 4.695; C -2.242 -0.986 4.066; F -1.220 -0.653 4.853; F -2.228 -2.306 3.898; C -2.100 -0.284 2.704; O -1.049 -0.574 2.089; C -3.106 0.582 2.286; C -3.020 1.245 1.064; C -4.163 2.187 0.648; F -4.701 1.764 -0.495; F -3.689 3.417 0.457; F -5.131 2.254 1.561; O -2.094 1.164 0.225; H -3.963 0.743 2.917; F 4.092 3.918 1.323; C 2.840 3.689 0.928; F 2.018 4.259 1.809; F 2.663 4.280 -0.251; C 2.520 2.188 0.815; O 1.351 1.943 0.440; C 3.513 1.264 1.126; C 3.272 -0.104 1.041; C 4.407 -1.082 1.393; F 5.527 -0.459 1.757; F 4.684 -1.847 0.337; F 4.030 -1.873 2.395; O 2.206 -0.663 0.698; H 4.483 1.613 1.437"}}, {"species": "La(hfac)2", "name": "bis(hexafluoroacetylacetonato)lanthanum", "formula": "C10H2F12LaO4", "spin": "doublet", "⟨S²⟩_in_ωB97M-V": 0.777, "starts_relaxed": {"by the learned potential": 32, "by DFT, until clearly higher": 3}, "in_PBE0-D3(BJ)": {"bonds_to_the_centre": [{"ligand": "hfac", "count": 1, "binds": "by 2 of its 2 possible donor atoms", "distances_Å": {"La–O": [2.182, 2.183]}, "sum_of_those_bonds'_orders": 1.7, "ligand's_intrinsic_charge_e": -0.91}, {"ligand": "hfac", "count": 1, "binds": "by 2 of its 2 possible donor atoms", "distances_Å": {"La–O": [2.423, 2.423]}, "sum_of_those_bonds'_orders": 0.85, "ligand's_intrinsic_charge_e": -0.52}], "angles_degrees": {"O–La–O": [72, 81, 128]}, "centre's_charge_e": {"intrinsic": 1.44, "Bader": 2.23}, "centre's_intrinsic_spin_population": 0.15, "dipole_moment_D": 5.11, "highest_filled_level_eV": -5.27, "orbital_gap_eV": 1.63, "zero_point_energy_kJ_per_mol": 344.3, "entropy_at_298_K_J_per_mol_K": 747, "strongest_harmonic_infrared_bands_[cm⁻¹,km/mol]": [[1145, 474], [1201, 819], [1246, 457], [1276, 961], [1363, 491]], "atoms_Å": "La 0.000 0.000 0.000; F -1.191 -4.060 2.426; C -2.258 -3.352 2.018; F -3.203 -3.480 2.952; F -2.709 -3.953 0.904; C -1.894 -1.919 1.755; O -0.959 -1.777 0.830; C -2.506 -0.882 2.440; C -2.235 0.466 2.266; C -2.957 1.516 3.059; F -3.616 2.368 2.256; F -2.099 2.260 3.778; F -3.846 0.999 3.910; O -1.351 0.963 1.418; H -3.256 -1.146 3.171; F 2.109 1.433 -5.228; C 1.035 1.127 -4.504; F 0.175 2.141 -4.590; F 0.465 0.050 -5.042; C 1.367 0.854 -3.026; O 0.367 0.562 -2.328; C 2.695 0.952 -2.614; C 3.090 0.724 -1.297; C 4.582 0.856 -0.944; F 5.033 -0.300 -0.461; F 4.740 1.790 -0.007; F 5.333 1.189 -1.991; O 2.365 0.412 -0.322; H 3.445 1.214 -3.341"}}, {"species": "hfac", "name": "the neutral radical of the hexafluoroacetylacetonato ligand", "formula": "C5HF6O2", "smiles": "[O]C(=CC(=O)C(F)(F)F)C(F)(F)F", "spin": "doublet", "⟨S²⟩_in_ωB97M-V": 0.775}], "run_times": ["search over shapes, conformers and spins, with the learned potential OrbMol-v2, 3 runs (14 to 43 atoms): 67 to 675 s each on 4 vCPUs (AMD EPYC).", "PBE0-D3(BJ) relaxations and vibrations, in the DFT code (43 atoms): 3,247 s on 32 vCPUs (Intel Xeon).", "single points in four functionals, with PBE0's charges and bond orders, in the DFT code (43 atoms): 578 s on 32 vCPUs (Intel Xeon).", "PBE0-D3(BJ) relaxations and vibrations, in the DFT code (29 atoms): 2,100 s on 16 vCPUs (AMD EPYC).", "single points in four functionals, with PBE0's charges and bond orders, in the DFT code (29 atoms): 664 s on 16 vCPUs (Intel Xeon).", "PBE0-D3(BJ) relaxations and vibrations, in the DFT code (14 atoms): 222 s on 8 vCPUs (AMD EPYC).", "single points in four functionals, with PBE0's charges and bond orders, in the DFT code (14 atoms): 73 s on 8 vCPUs (AMD EPYC).", "PBE0 single points without and with spin–orbit coupling, in the DFT code (43 atoms): 57 s on 32 vCPUs (AMD EPYC).", "PBE0 single points without and with spin–orbit coupling, in the DFT code (29 atoms): 1,110 s on 16 vCPUs (Intel Xeon).", "PBE0 single points without and with spin–orbit coupling, in the DFT code (14 atoms): 154 s on 8 vCPUs (AMD EPYC).", "PBE0-D3(BJ) single points of the two unrelaxed fragments, in the DFT code (29 atoms): 149 s on 16 vCPUs (AMD EPYC)."]}